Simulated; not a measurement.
{"formula": "EuO", "space_group": "Fm-3m", "property": "relaxed structure and ground state", "method": {"name": "rev-vdW-DF2", "program": "VASP 6.6.1", "in_general": "The crystal is relaxed with density functional theory in VASP, a plane-wave PAW code, using rev-vdW-DF2, a nonlocal van der Waals functional, with spin. DFT starts from a learned potential's guess (PET-MAD or PET-OMat) where that lies near the starting structure, and from the starting structure too where the guess goes far. A few collinear magnetic orders are tried wherever a moment survives, and the relaxation keeps the starting symmetry unless such an order lowers it. All this is at 0 K, for perfectly ordered crystals, without zero-point energy, spin–orbit coupling or a Hubbard U. VASP gives the energies, forces and stresses, and our own optimiser moves the atoms and the cell, with the stress corrected for the finite cutoff.", "caveats": ["The ground state's runs didn't search the filling of the open d or f shell, so a state of lower energy, perhaps with a gap, may have been missed."]}, "caution": "Some of these results are doubtful; see the notes after them.", "values": {"volume_Å3_per_atom": 15.78, "density_g_per_cm3": 8.84, "formation_energy_eV_per_atom": -3.013, "band_gap_eV": 0.0, "magnetic_order": "ferromagnetic", "net_spin_moment_μB_per_formula_unit": 6.91, "largest_atomic_spin_moment_μB": 6.55}, "structure": {"cell": {"a": 5.016}, "sites": [["Eu", "4a", 0, 0, 0], ["O", "4b", 0.5, 0.5, 0.5]], "relaxed_in": "rev-vdW-DF2", "starting_structure": "a measured one from the Crystallography Open Database", "before_relaxation": {"space_group": "Fm-3m", "cell": {"a": 5.144}, "sites": [["Eu", "4a", 0, 0, 0], ["O", "4b", 0.5, 0.5, 0.5]]}}, "measured": ["Measured at an unlisted temperature: a = 5.144 Å (Wyckoff, Crystal Structures, volume 1, 1963; COD 9008633). The relaxed volume is 7.3% smaller."], "notes_on_the_results": {"notes": ["Relaxed EuO: space group Fm-3m, 2 atoms in the primitive cell, 15.78 Å³ per atom, 8.84 g/cm³", "Neighbours: Eu has 6 O at 2.51 Å [EuO₆ octahedron]. O has 6 Eu at 2.51 Å. The shortest Eu–Eu distance is 3.55 Å.", "Formation energy: −3.013 eV per atom, from bcc Eu (space group Im-3m, antiferromagnetic in rev-vdW-DF2) and O₂ molecules.", "Magnetism: ferromagnetic, with a net moment of 6.91 μB per formula unit (μ₀M = 2.553 T). The pairs that O bridges at over 140° are Eu–O–Eu at 5.02 Å (180°). The moments within atomic spheres, whose radii are about 0.4 of each atom's shortest bond and so grow with it, are Eu 6.55, O −0.08 μB.", "This is the lowest state found from five collinear starts. On the structure relaxed from parallel spins, rougher runs with fewer k-points give the states these energies in meV per Eu, by the share of Eu–Eu pairs that are opposed: parallel, 0; 1/3 at 3.55 Å and 1/3 at 5.02 Å, +10.5; 2/3 at 3.55 Å and none at 5.02 Å, +26; half at 3.55 Å and all at 5.02 Å, +38. With each relaxed and with the full k-points, the best other state of short period lies 27 meV per Eu higher. An order that turns over less often, as with two layers up and two down, or unevenly, as with one spin in four, lies closer to parallel spins, at +11.6 meV per Eu with the full k-points, but isn't counted as the best other state. The list leaves out further states, from +39 up.", "Band gap (rev-vdW-DF2): none, as the valence and conduction bands overlap, by at least 0.62 eV. The density of states at the Fermi level, averaged over about 0.1 eV, is 0.71 per eV per atom. Its spin polarisation is 82%, in favour of the majority spin. But rev-vdW-DF2 puts europium's filled 4f states too high, which often closes a gap, and makes what is said of the two spins unreliable. The electrons here nearly fill whole bands, so the real crystal may well be a semiconductor."], "on_the_method": {"caveats": ["The density of states at the Fermi level, averaged over about 0.1 eV, is 0.71 per eV per atom. Its spin polarisation is 82%, in favour of the majority spin. But rev-vdW-DF2 puts europium's filled 4f states too high, which often closes a gap, and makes what is said of the two spins unreliable."]}}, "run_times": {"this_calculation": ["VASP, rev-vdW-DF2 single point, 8 runs (spin-polarised): from 20 s (2 atoms, 432 k-points, light settings) to 4.6 min (8 atoms, 864 k-points) on 16 vCPUs (AMD EPYC), summing to 11 min.", "The learned potential PET-OMat, finite-difference Hessian to precondition DFT's relaxation, 6 runs: from 9 s to 11 s (both of those: 2 atoms) on 4 vCPUs (AMD EPYC), summing to 56 s.", "VASP, rev-vdW-DF2 relaxation, 6 runs (spin-polarised, 3 steps): from 83 s (2 atoms, 11×11×11 k-mesh) to 3.6 min (8 atoms, 144 k-points) on 16 vCPUs, summing to 15 min.", "VASP, rev-vdW-DF2 single point with band energies (2 atoms, 3,456 k-points, bands at 132 k-points, spin-polarised): 50 s on 16 vCPUs (AMD EPYC).", "Together these used 7.2 vCPU-hours."]}}